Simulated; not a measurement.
{"formula": "Sc4GeTe3", "space_group": "I4/mmm", "property": "electric field gradients and quadrupole couplings", "method": {"name": "r²SCAN", "program": "dft", "known_error": "In our tests on 74 crystals, 83 quadrupole couplings of various elements lay typically 10% from the measured ones, and within 25% four times in five, though small ones can be far off."}, "notes": ["The gradients are for atoms at rest. Vzz is the tensor's principal value of largest size. A coupling is the size of eQVzz/h, for the isotope's tabulated quadrupole moment Q (Stone, IAEA, INDC(NDS)-0833, 2021). A site's number counts its element's sites in the structure's order.", "Spin–orbit coupling is left out, which can move the gradients at and beside Te. In our tests it moved some heavy elements' by next to nothing, and Bi's in Bi₂Se₃ by over half."], "caution": "Some of these results are doubtful; see the notes after them.", "values": {"sites": {"Sc1": {"Vzz_1e21_V_per_m2": -2.45, "asymmetry": 0.24, "Vzz_axis": "at right angles to c (towards a neighbouring Ge)", "isotope": "45Sc", "quadrupole_coupling_size_MHz": 13.0, "highest_NQR_line_MHz": 2.78}, "Sc2": {"Vzz_1e21_V_per_m2": -1.16, "asymmetry": 0.0, "Vzz_axis": "along c (towards a neighbouring Ge)", "isotope": "45Sc", "quadrupole_coupling_size_MHz": 6.19, "highest_NQR_line_MHz": 1.33}, "Ge": {"Vzz_1e21_V_per_m2": -6.8, "asymmetry": 0.0, "isotope": "73Ge", "quadrupole_coupling_size_MHz": 32.2, "highest_NQR_line_MHz": 5.37}, "Te1": {"Vzz_1e21_V_per_m2": 8.25, "asymmetry": 0.0}, "Te2": {"Vzz_1e21_V_per_m2": 0.59, "asymmetry": 0.0}}}, "structure": {"cell": {"a": 5.779, "c": 11.743}, "sites": [["Sc", "4c", 0, 0.5, 0], ["Sc", "4e", 0, 0, 0.2252], ["Ge", "2a", 0, 0, 0], ["Te", "2b", 0, 0, 0.5], ["Te", "4d", 0, 0.5, 0.25]], "relaxed_in": "r²SCAN", "starting_structure": "a calculated one from the Alexandria database"}, "ground_state": {"method": "r²SCAN", "program": "dft", "energy_above_hull_meV_per_atom": 49, "magnetic_order": "none"}, "notes_on_the_results": {"notes": ["At Ge, Te1 and Te2, a coarser mesh of k-points may change the gradient by up to a quarter, or by 0.04 × 10²¹ V/m² where it is small.", "The remaining notes are on the crystal's structure and ground state.", "Another structure of this formula, one from Alexandria in space group Cmmm, lies 34 meV per atom below the crystal."]}, "run_times": {"this_property": ["r²SCAN single point with electric field gradients (8 atoms, 2,025 k-points): 12 s on 16 vCPUs (AMD EPYC).", "r²SCAN single point with electric field gradients (8 atoms, 972 k-points): 29 s on 4 vCPUs (AMD EPYC).", "Together these used 5.1 vCPU-minutes."]}}